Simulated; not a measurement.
{"material": "P6/mmm TaB₂(10-11) on Pm-3m FeNi₃(110)", "family": "joints between two conductors", "design": {"substrate": "FeNi3", "film": "TaB2", "fit": 1}, "method": "One abrupt interface between two stoichiometric slabs in vacuum, at 0 K, with the film strained to the substrate. Indices are on the axes of each space group's standard setting. Each crystal was relaxed beforehand in r²SCAN+rVV10 in VASP. The learned potential PET-MAD ranked its faces and endings, and with D3 chose the arrangement, and but for magnetic metals and some other magnets set the film's thinning and inner displacements and each slab's far face, which DFT holds as they are. r²SCAN+rVV10 in our DFT code (PAW, 480 eV, dipole correction) relaxed up to 6 Å on each side of the interface, and the same atoms of each slab alone, for up to three pairs of endings. The values are those of the pair with the highest work of separation less the cost of its two cuts, which is the potential's less what the bare slabs gain in DFT.", "check_against_measurements": {"summary": "The works were compared with published values for 30 pairs. The 6 pairs of solid elements, whose values rest on estimated surface energies, were 0.27 J/m² off (root mean square), but the 24 of a metal on a carbide, nitride or boride, mostly measured as liquid drops and then raised by 28% (the median by which the solid metals' calculated surface energies exceed their liquids' measured surface tensions), were 1.3 J/m² too high on average, and their differences hardly beat predicting none (1.15 against 1.26 J/m²). The work functions of 41 faces, nearly all of elements, were 0.31 eV off, and 0.11 eV too low on average. Works between other compounds, and the distance, are unchecked. About a fifth of the library was added after this comparison: most of its magnets, ordered alloys and semimetals, every crystal of over 24 atoms, and those with Pr, Nd or a noble gas.", "properties": {"work of separation": {"bar": "missed, with an error in a change of 1.18 J/m², against a bar of 0.45 and 1.44 for predicting no change", "least_change_taken_as_resolved": "1.45 J/m²"}, "contact potential": {"bar": "missed, with an error in a change of 0.41 eV, against a bar of 0.30 and 0.82 for predicting no change", "least_change_taken_as_resolved": "0.45 eV"}}}, "warnings": ["Nothing tests how far the two crystals would react in time, or whether this interface could be grown. Other faces, endings or oxygen contents can give very different values."], "substrate": {"formula": "FeNi3", "space_group": "Pm-3m", "lattice_lengths_A": [3.505, 3.505, 3.505], "face": "(110)", "cells_in_the_ending": 1, "outer_planes_before_relaxing": "Ni₂, FeNi at 1.2 Å, Ni₂ at 2.5 Å", "on_the_relaxed_bare_face": "each element's outermost atom lies at a depth of 0.0 Å for Ni and 1.1 Å for Fe", "bare_work_function_eV": 4.43}, "film": {"formula": "TaB2", "space_group": "P6/mmm", "lattice_lengths_A": [3.082, 3.082, 3.31], "face": "(10-11)", "cells_in_the_ending": 1, "outer_planes_before_relaxing": "B, Ta at 0.3 Å, B at 0.7 Å, B at 2.1 Å", "on_the_relaxed_bare_face": "each element's outermost atom lies at a depth of 0.0 Å for B and 0.4 Å for Ta", "note": "The lattice lengths are the unstrained crystal's, and the bare levels the strained film's.", "bare_work_function_eV": 4.5}, "fit": "4 cells of TaB₂(10-11) on 3 of FeNi₃(110), with [1-210] along [1-11], in 52.1 Å² and 132 atoms; the film is strained by +0.9% and −1.5% in the plane and +0.4% along its normal", "values": {"work_of_separation_J_per_m2": 3.76, "shortest_distance_across_A": 1.9, "contact_potential_eV": 0.07}, "standard_errors": {}, "definitions": {"work_of_separation_J_per_m2": "The energy to part the interface into two relaxed slabs, with the film still strained.", "shortest_distance_across_A": "The shortest distance between an atom of the substrate and one of the film.", "contact_potential_eV": "The film's work function less the substrate's, on the bare faces that join."}, "search": ["the learned potential PET-MAD, with D3's dispersion, relaxed 32 placings of 2 pairs of endings, and has a work of separation of 4.09 J/m² for this one", "FeNi₃ ends, before relaxing and in one cell of its face, in Ni₂, FeNi at 1.2 Å, Ni₂ at 2.5 Å", "TaB₂ ends, before relaxing and in one cell of its face, in B, Ta at 0.3 Å, B at 0.7 Å, B at 2.1 Å", "the potential has no spin, and was given Cr in place of Fe", "in the search, ferromagnetic FeNi₃ kept its bulk's structure throughout"], "other_endings": ["in the same DFT with FeNi₃ ending in FeNi, Ni₂ at 1.2 Å, FeNi at 2.5 Å, which ranks 0.50 J/m² behind: contact potential +0.36 eV and work of separation 3.23 J/m², with a bare work function of 4.14 eV for FeNi₃ and B–Ni nearest across (its joined cell's furthest atom, of B, moved 0.44 Å)"], "bonding": "shortest distance across 1.90 Å (B–Ni, the film's atom first); contacts within 1.17 times their covalent radii and 0.7 Å of both atoms' shortest: B–Ni 19.2 per nm² at 1.90–2.41 Å, Ta–Ni 9.6 per nm² at 2.38–3.18 Å", "structure": {"cell_A": [[3.505, 4.956, 0.0], [-7.009, 4.956, 0.0], [0.0, 0.0, 38.4]], "symbols": "Fe Ni Ni Ni Fe Ni Ni Ni Fe Ni Ni Ni Fe Ni Ni Ni Fe Ni Ni Ni Fe Ni Ni Ni Fe Ni Ni Ni Fe Ni Ni Ni Fe Ni Ni Ni Fe Ni Ni Ni Fe Ni Ni Ni Fe Ni Ni Ni Fe Ni Ni Ni Fe Ni Ni Ni Fe Ni Ni Ni B Ta B B Ta B B Ta B B Ta B B Ta B B Ta B B Ta B B Ta B B Ta B B Ta B B Ta B B Ta B B Ta B B Ta B B Ta B B Ta B B Ta B B Ta B B Ta B B Ta B B Ta B B Ta B B Ta B B Ta B", "substrate_atoms": 60, "positions_from_the_learned_potential_A": [[-3.5, 7.43, 7.26], [3.5, 4.96, 7.26], [-5.26, 3.72, 8.5], [-1.75, 6.2, 8.5], [-3.5, 4.96, 9.74], [-3.5, 7.43, 9.74], [-1.75, 6.2, 10.98], [-5.26, 3.72, 10.98], [-3.5, 7.43, 12.22], [-3.5, 4.96, 12.22], [-1.75, 8.67, 13.46], [-1.75, 6.2, 13.46], [-3.5, 4.96, 14.7], [-3.5, 7.43, 14.7], [-1.75, 6.2, 15.94], [-5.26, 3.72, 15.94], [-3.5, 7.43, 17.17], [-3.5, 4.96, 17.17], [-5.26, 3.72, 18.41], [-1.75, 6.2, 18.41], [-0.0, 2.48, 7.26], [0.0, 4.96, 7.26], [1.75, 3.72, 8.5], [-5.26, 6.2, 8.5], [0.0, 0.0, 9.74], [-0.0, 2.48, 9.74], [-5.26, 6.2, 10.98], [1.75, 3.72, 10.98], [0.0, 2.48, 12.22], [0.0, 0.0, 12.22], [1.75, 3.72, 13.46], [-5.26, 6.2, 13.46], [0.0, 0.0, 14.7], [0.0, 2.48, 14.7], [-5.26, 6.2, 15.94], [1.75, 3.72, 15.94], [-0.0, 2.48, 17.17], [0.0, 0.0, 17.17], [1.75, 3.72, 18.41], [-5.26, 6.2, 18.41], [0.0, 7.43, 7.26], [-3.5, 4.96, 7.26], [-1.75, 3.72, 8.5], [-1.75, 1.24, 8.5], [-0.0, 4.96, 9.74], [0.0, 7.43, 9.74], [-1.75, 1.24, 10.98], [-1.75, 3.72, 10.98], [-0.0, 7.43, 12.22], [-0.0, 4.96, 12.22], [-1.75, 3.72, 13.46], [-1.75, 1.24, 13.46], [-0.0, 4.96, 14.7], [-0.0, 7.43, 14.7], [-1.75, 1.24, 15.94], [-1.75, 3.72, 15.94], [0.0, 7.43, 17.17], [-0.0, 4.96, 17.17], [-1.75, 3.72, 18.41], [-1.75, 1.24, 18.41], [-3.9, 4.74, 31.14], [-3.31, 2.47, 30.73], [-5.3, 3.88, 30.78], [-6.21, 4.52, 29.09], [-3.84, 4.7, 28.74], [-5.82, 6.1, 28.4], [-4.13, 3.05, 27.02], [-6.11, 4.45, 26.67], [-3.71, 4.61, 26.32], [-4.63, 5.26, 24.93], [-3.98, 2.94, 24.6], [-5.96, 4.34, 24.23], [-2.51, 3.76, 22.88], [-4.49, 5.15, 22.49], [-3.87, 2.85, 22.2], [-4.79, 3.51, 20.67], [-2.44, 3.67, 20.57], [-4.38, 5.08, 20.01], [0.48, 3.5, 31.14], [-5.94, 6.19, 30.73], [-0.92, 2.64, 30.78], [-1.83, 3.28, 29.09], [0.54, 3.46, 28.74], [-1.44, 4.86, 28.4], [0.25, 1.81, 27.02], [-1.73, 3.21, 26.67], [0.67, 3.37, 26.32], [-0.25, 4.02, 24.93], [0.4, 1.7, 24.6], [-1.58, 3.1, 24.25], [-5.13, 7.47, 22.87], [-0.1, 3.92, 22.51], [0.54, 1.6, 22.18], [-0.37, 2.27, 20.77], [-5.0, 7.37, 20.53], [-0.01, 3.78, 19.94], [-2.14, 7.22, 31.14], [-1.56, 4.95, 30.73], [-3.55, 6.36, 30.78], [-4.46, 7.0, 29.09], [-2.09, 7.17, 28.74], [-4.07, 8.58, 28.4], [-2.38, 5.52, 27.02], [-4.36, 6.93, 26.67], [-1.96, 7.08, 26.32], [-2.88, 7.74, 24.93], [-2.23, 5.42, 24.59], [-4.2, 6.81, 24.24], [-0.76, 6.23, 22.86], [-2.73, 7.64, 22.47], [-2.1, 5.34, 22.16], [-3.01, 5.97, 20.64], [-0.57, 6.15, 20.5], [-2.59, 7.53, 19.97], [-1.27, 1.02, 31.14], [-4.19, 8.66, 30.73], [0.83, 5.12, 30.78], [-0.08, 5.76, 29.09], [-1.21, 0.98, 28.74], [-3.19, 2.38, 28.4], [2.0, 4.28, 27.02], [0.02, 5.69, 26.67], [-1.08, 0.89, 26.32], [-2.0, 1.54, 24.93], [2.16, 4.18, 24.59], [0.17, 5.58, 24.25], [-6.89, 4.99, 22.83], [-1.86, 1.43, 22.55], [2.28, 4.08, 22.15], [1.35, 4.71, 20.58], [-6.79, 4.92, 20.42], [-1.73, 1.38, 20.27]], "relaxed_positions_A": [[-3.5, 7.43, 7.26], [3.5, 4.96, 7.26], [-5.26, 3.72, 8.5], [-1.75, 6.2, 8.5], [-3.5, 4.96, 9.74], [-3.5, 7.43, 9.74], [-1.75, 6.2, 10.98], [-5.26, 3.72, 10.98], [-3.5, 7.43, 12.22], [-3.5, 4.96, 12.22], [-1.75, 8.67, 13.48], [-1.76, 6.2, 13.47], [-3.51, 4.95, 14.73], [-3.51, 7.45, 14.73], [-1.8, 6.24, 15.97], [-5.28, 3.71, 16.01], [-3.59, 7.51, 17.33], [-3.49, 4.93, 17.16], [-5.11, 3.69, 18.57], [-1.93, 6.21, 18.41], [0.0, 2.48, 7.26], [0.0, 4.96, 7.26], [1.75, 3.72, 8.5], [-5.26, 6.2, 8.5], [0.0, 0.0, 9.74], [0.0, 2.48, 9.74], [-5.26, 6.2, 10.98], [1.75, 3.72, 10.98], [0.0, 2.48, 12.22], [0.0, 0.0, 12.22], [1.76, 3.73, 13.46], [-5.25, 6.2, 13.46], [0.02, 0.01, 14.73], [0.02, 2.5, 14.68], [-5.24, 6.2, 15.94], [1.76, 3.75, 15.96], [0.07, 2.48, 17.17], [-0.02, -0.0, 17.22], [1.6, 3.88, 18.48], [-5.28, 6.09, 18.35], [0.0, 7.43, 7.26], [-3.5, 4.96, 7.26], [-1.75, 3.72, 8.5], [-1.75, 1.24, 8.5], [0.0, 4.96, 9.74], [0.0, 7.43, 9.74], [-1.75, 1.24, 10.98], [-1.75, 3.72, 10.98], [0.0, 7.43, 12.22], [0.0, 4.96, 12.22], [-1.75, 3.72, 13.45], [-1.75, 1.25, 13.45], [-0.0, 4.98, 14.69], [-0.01, 7.44, 14.72], [-1.7, 1.27, 15.89], [-1.73, 3.73, 15.91], [0.03, 7.47, 17.25], [0.02, 5.08, 17.06], [-1.46, 3.86, 18.3], [-1.75, 1.35, 18.3], [-3.88, 4.71, 31.1], [-3.3, 2.43, 30.69], [-5.29, 3.84, 30.75], [-6.2, 4.48, 29.05], [-3.82, 4.66, 28.7], [-5.8, 6.06, 28.37], [-4.12, 3.01, 26.98], [-6.1, 4.41, 26.63], [-3.7, 4.57, 26.29], [-4.62, 5.22, 24.9], [-3.98, 2.91, 24.56], [-5.95, 4.31, 24.19], [-2.52, 3.75, 22.81], [-4.5, 5.12, 22.46], [-3.87, 2.83, 22.13], [-4.8, 3.49, 20.66], [-2.43, 3.63, 20.46], [-4.4, 5.08, 19.98], [0.5, 3.47, 31.1], [-5.93, 6.15, 30.69], [-0.91, 2.6, 30.75], [-1.82, 3.24, 29.05], [0.56, 3.42, 28.7], [-1.42, 4.82, 28.37], [0.26, 1.77, 26.98], [-1.72, 3.17, 26.63], [0.68, 3.33, 26.29], [-0.24, 3.98, 24.9], [0.41, 1.67, 24.56], [-1.57, 3.08, 24.2], [-5.14, 7.45, 22.83], [-0.11, 3.9, 22.46], [0.52, 1.58, 22.13], [-0.39, 2.24, 20.7], [-5.01, 7.34, 20.51], [-0.01, 3.74, 19.91], [-2.13, 7.18, 31.1], [-1.55, 4.91, 30.69], [-3.54, 6.32, 30.75], [-4.45, 6.96, 29.05], [-2.07, 7.14, 28.7], [-4.05, 8.54, 28.37], [-2.37, 5.49, 26.98], [-4.35, 6.89, 26.63], [-1.94, 7.05, 26.29], [-2.86, 7.7, 24.9], [-2.23, 5.39, 24.56], [-4.2, 6.79, 24.2], [-0.77, 6.21, 22.8], [-2.74, 7.61, 22.45], [-2.11, 5.31, 22.08], [-3.02, 5.96, 20.55], [-0.58, 6.11, 20.45], [-2.62, 7.53, 19.96], [-1.25, 0.99, 31.1], [-4.18, 8.63, 30.69], [0.84, 5.08, 30.75], [-0.06, 5.72, 29.05], [-1.2, 0.94, 28.7], [-3.18, 2.35, 28.37], [2.02, 4.25, 26.98], [0.03, 5.65, 26.63], [-1.07, 0.85, 26.29], [-1.99, 1.51, 24.9], [2.16, 4.15, 24.57], [0.17, 5.55, 24.2], [-6.91, 4.97, 22.79], [-1.87, 1.43, 22.52], [2.26, 4.07, 22.11], [1.34, 4.68, 20.55], [-6.81, 4.9, 20.39], [-1.76, 1.34, 20.2]], "largest_force_eV_per_A": 0.064}, "run_times": ["structure search with the learned potential PET-MAD and D3 (132 atoms): 214 s on 16 vCPUs (AMD EPYC).", "r²SCAN+rVV10 relaxation of a slab in our DFT code, 5 runs (60 to 132 atoms): 100 to 1,858 s each on 16 vCPUs (AMD EPYC, Intel Xeon).", "r²SCAN+rVV10 single point of a slab in our DFT code, 2 runs (132 atoms): 356 to 534 s each on 60 vCPUs (AMD EPYC, Intel Xeon).", "r²SCAN+rVV10 single point of a slab in our DFT code, 3 runs (60 to 72 atoms): 58 to 342 s each on 16 vCPUs (AMD EPYC, Intel Xeon)."]}